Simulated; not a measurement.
{"series": "Ta on Mo's site in different crystals", "what_changes": "the host, in order of its band gap", "about": "These values are gathered from the members' own records, and the series may have further members that aren't given here. A pair of members is compared in the methods that have both. The methods disagree on it if two put it in opposite orders, each by more than any stated margin, and it's otherwise too close to tell if one is within that margin. Signs are counted likewise. A percentage is null where the mean size is within the margin. Agreement between methods doesn't show that they're right.", "quantities": [{"quantity": "the acceptor level, at which it turns negative, in eV above the valence-band top", "methods_and_checks": ["Each member is one guest atom in a supercell at one k-point, corrected for the cell's size, and usually by a larger cell in r²SCAN, which in narrow gaps has four. With VASP its structures were searched for in PBEsol and relaxed in r²SCAN, with rVV10 where that is named. The hybrids HSE06 and DD-RSH-CAM, in our DFT code, start mainly from those and from each other's, and r²SCAN's levels are set against HSE06's band edges, so the three aren't independent. Spin–orbit coupling is left out. Where an element has several sites, members may be on different ones. A value that isn't settled is left out, and the members' own records have further doubts. On 104 measured levels r²SCAN was 14% of the gap off on average, which passed our mark. It missed on 3d metals on a site and in Ge. On 105 measured levels HSE06 was 13% of the gap off on average, which passed our mark. It missed on 3d metals on a site, on interstitials and in Ge. On 98 measured levels DD-RSH-CAM was 16% of the gap off on average, which passed our mark. It missed on 3d metals on a site, on interstitials, in Ge, on single acceptors, on interstitial hydrogen and on 3d metals. The tests of the method as it's run here weren't blind: the calculation, and our rules for which values count, were refined after results on those cases had been seen, though nothing was fitted to them. In earlier blind tests against measurement, all three passed our mark on hydrogen and missed it on single donors, and r²SCAN passed it on 3d metals and missed it on single acceptors. A level in the gap is never negative, so the tally of signs says nothing here."], "members": [{"member": "MoTe2 (P6_3/mmc)", "note": "A hydrogen-like model gives it in r²SCAN+rVV10. A spread carrier makes it less sure in HSE06 and DD-RSH-CAM.", "r²SCAN+rVV10": 0.08, "HSE06": 0.13, "DD-RSH-CAM": 0.16}, {"member": "MoSe2 (P6_3/mmc)", "note": "A hydrogen-like model gives it in r²SCAN+rVV10. A spread carrier makes it less sure in HSE06 and DD-RSH-CAM.", "r²SCAN+rVV10": 0.08, "HSE06": 0.1, "DD-RSH-CAM": 0.14}, {"member": "MoS2 (P6_3/mmc)", "note": "A hydrogen-like model gives it in each method.", "r²SCAN+rVV10": 0.09, "HSE06": 0.09, "DD-RSH-CAM": 0.09}, {"member": "MoS2 (R3m)", "note": "A hydrogen-like model gives it in each method.", "r²SCAN+rVV10": 0.08, "HSE06": 0.08, "DD-RSH-CAM": 0.08}], "agreement": {"margin": 0.05, "all methods": {"on_each_member's_sign": {"agree": 4, "disagree": 0}, "on_each_pair's_order": {"agree": 0, "disagree": 0, "too_close_to_tell": 6}}, "HSE06 against r²SCAN+rVV10": {"on_each_member's_sign": {"agree": 4, "disagree": 0}, "on_each_pair's_order": {"agree": 0, "disagree": 0, "too_close_to_tell": 6}, "mean_difference": 0.0175, "mean_absolute_difference_as_percent_of_the_mean_size": 21.2, "mean_absolute_difference_in_changes_between_members_as_percent_of_their_mean_size": null}, "DD-RSH-CAM against r²SCAN+rVV10": {"on_each_member's_sign": {"agree": 4, "disagree": 0}, "on_each_pair's_order": {"agree": 0, "disagree": 0, "too_close_to_tell": 6}, "mean_difference": 0.035, "mean_absolute_difference_as_percent_of_the_mean_size": 42.4, "mean_absolute_difference_in_changes_between_members_as_percent_of_their_mean_size": null}}}, {"quantity": "formation energy from the elements at 0 K, with the Fermi level in mid-gap, in eV", "methods_and_checks": ["The guest comes from its element at 0 K, and any atom that it replaces returns to its own, so no compound limits their chemical potentials. The Fermi level is in the middle of HSE06's gap, and each method has its own lowest charge there. The elements have r²SCAN's structures and magnetic orders in each method, but for weak moments and moves worth under 0.05 eV, and any change that r²SCAN found in a larger supercell is added in each. Unless it's noted otherwise, the r²SCAN and rev-vdW-DF2 values are VASP's, shifted by our DFT code's difference from it on single points in r²SCAN. The HSE06 value comes from the same code and supercells as its levels, with no dispersion forces. The rev-vdW-DF2 value comes from single points in VASP on r²SCAN's structures and spins, at each charge within 0.5 eV of the lowest in r²SCAN. HSE06's and rev-vdW-DF2's formation energies haven't been checked against measurements."], "members": [{"member": "MoTe2 (P6_3/mmc)", "note": "HSE06's value rests on elemental Mo and Ta, and a hybrid is poorly suited to a metal with partly filled d bands.", "r²SCAN+rVV10": -0.48, "HSE06": -0.76, "rev-vdW-DF2": -0.43}, {"member": "MoSe2 (P6_3/mmc)", "note": "HSE06's value rests on elemental Mo and Ta, and a hybrid is poorly suited to a metal with partly filled d bands.", "r²SCAN+rVV10": -0.93, "HSE06": -1.15, "rev-vdW-DF2": -0.78}, {"member": "MoS2 (P6_3/mmc)", "note": "HSE06's value rests on elemental Mo and Ta, and a hybrid is poorly suited to a metal with partly filled d bands.", "r²SCAN+rVV10": -1.19, "HSE06": -1.36, "rev-vdW-DF2": -1.09}, {"member": "MoS2 (R3m)", "note": "HSE06's value rests on elemental Mo and Ta, and a hybrid is poorly suited to a metal with partly filled d bands.", "r²SCAN+rVV10": -1.21, "HSE06": -1.39, "rev-vdW-DF2": -1.1}], "agreement": {"margin": 0.1, "all methods": {"on_each_member's_sign": {"agree": 4, "disagree": 0}, "on_each_pair's_order": {"agree": 5, "disagree": 0, "too_close_to_tell": 1}}, "HSE06 against r²SCAN+rVV10": {"on_each_member's_sign": {"agree": 4, "disagree": 0}, "on_each_pair's_order": {"agree": 5, "disagree": 0, "too_close_to_tell": 1}, "mean_difference": -0.212, "mean_absolute_difference_as_percent_of_the_mean_size": 22.3, "mean_absolute_difference_in_changes_between_members_as_percent_of_their_mean_size": 15.1}, "rev-vdW-DF2 against r²SCAN+rVV10": {"on_each_member's_sign": {"agree": 4, "disagree": 0}, "on_each_pair's_order": {"agree": 5, "disagree": 0, "too_close_to_tell": 1}, "mean_difference": 0.102, "mean_absolute_difference_as_percent_of_the_mean_size": 10.8, "mean_absolute_difference_in_changes_between_members_as_percent_of_their_mean_size": 12.7}}}]}